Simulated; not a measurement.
{"title": "SOCl₂ breaking its S–Cl bond, on bare GaAs(110)", "sort": "an etchant's dissociation", "process": "chemical etching, by neutral molecules or atoms in a vacuum, with no ions, light or solvent", "equation": "the surface + SOCl₂(g) → Cl (on 1 Ga) + SOCl (on 1 As)", "notation": "A star marks an atom that is bound to the rest of the solid, a dot a dangling bond, and (g) one molecule or atom in the gas.", "surface": "bare GaAs(110).", "molecules": ["SOCl₂, thionyl chloride"], "series": [{"series": "A molecule breaks one of its bonds on a bare surface (the surface: bare GaAs(110))", "what_changes": "the etchant", "here": "SOCl₂"}, {"series": "A molecule breaks one of its bonds on a bare surface (the etchant: SOCl₂)", "what_changes": "the surface and its site", "here": "bare GaAs(110)"}], "method": {"slab": "The slab was cut from the bulk crystal, with 5 atomic layers and a bare, relaxed back. The lowest 2 are held. For this record DFT relaxed all but the 24 held atoms of the slab's 60 (Ga₃₀As₃₀), in a periodic cell of 11.98 by 11.30 Å at 90° (1.35 nm²) that is 25 Å high. The cell's sides and the held atoms' places were set beforehand, with our DFT code, another plane-wave PAW code.", "dft": "Plane-wave PAW DFT in VASP 6.6.1, with a cutoff of 500 eV, a 2×2 mesh of k-points shifted from Γ by 0.5 and 0.5 of a step, Gaussian smearing of 0.01 eV and a dipole correction. Each gas is one molecule in a box, at the same cutoff. The PAW datasets are VASP's As_GW, As_d, Cl_h, Ga_d, O_GW_new and S_h, whose projectors are applied in real space on slabs. Of an element's two, the one with the d shell as valence is for its atoms in the bonds that the search named, those that leave, those bound to N, O or F before the step, and a gas's. Structures were converged on r²SCAN+rVV10's own forces, to 0.045 eV/Å unless a doubt says otherwise, by our optimiser, in which a learned potential only chooses the next point. Each energy is then a single point from a fresh start, with its total moment held at a whole number. Where a closed shell on a slab had orbitals that polarise easily, or a narrow gap, a start with opposed moments was tried too, and a triplet if that won, if the gap was narrow or, in r²SCAN+rVV10, if one atom had filled and empty levels close together. A molecule with a small gap was tried at other total moments. Other methods began from r²SCAN+rVV10's moments, and on a slab kept an open shell's total. The lowest state is given, and that search can miss a lower one. The values in HSE06-D3(BJ), rev-vdW-DF2 and RPBE are such single points on r²SCAN+rVV10's structures, and not those methods' own minima or saddles. RPBE has no dispersion term, so can put a state that dispersion binds, as it does a large adsorbed molecule, far too high. Short launches in RPBE start each run, seed its spins, and print the charges of r²SCAN+rVV10's orbitals, which they then hold still. Their energies and forces, of which VASP can warn, aren't used. HSE06's exact exchange is on VASP's coarser grid (PRECFOCK = Fast), which by an estimate puts about 1% of such cases off by 0.02 to 0.05 eV, or over 10% of a small value.", "search": "Paths were searched with the potential PET-MAD (PET-MAD-S 1.6, learned from r²SCAN without spin), with D3(BJ) added. From 4 choices of reacting atoms it relaxed 112 poses with the bonds half made, tried to climb from 22 of them to saddles, and drove the bonds from 10 other starts, and found 11 paths, repeats included. The choices were of these sorts: with only Cl drawn to Ga; with Cl drawn to Ga and S to As; with Cl drawn to Ga and S to Ga. 3 of the lowest paths were then tried in DFT. The record gives one that runs downhill from the gas if there is one, and otherwise the lowest, preferring those without side reactions. Each saddle has a negative curvature in DFT, and was followed down on both sides. A lower path, or another reaction altogether, may exist. Any barrier between the gas and the path's start wasn't searched for in DFT. Beside those counts, a second search from 40 new starts, with another learned potential, offered DFT no further path. The lowest product was sought from poses of the whole gas, and then by 198 relaxations in another learned potential, with the fragments set down at random sites or as in like cases' products. DFT relaxed 3 of the forms that those searches gave. The times that are listed leave out those searches' runs on the potentials.", "zero_point_terms": "They are harmonic, from the vibrations of 12 atoms at and around the reacting bonds, with all the others held. DFT's are from central differences of 0.03 Å, which soften the turning of an X–H, so that a free H₂'s or HF's reads up to about 200i cm⁻¹. "}, "known_errors": ["This sort of step hasn't been checked against measurements. Where 17 saddles from the same search were set against experiments, mostly for small molecules on silicon and metals, r²SCAN+rVV10's energy from the gas was off by 0.38 eV on average (70% of their mean size), and too low in 16. These checks, and any counts of repeated searches, are from calculations in our DFT code, another code. The quickest 26 of 28 steps that were searched afresh in both codes had the same sort of outcome, though in one a search found only a part of the path. Their r²SCAN+rVV10 barriers and other energies differed by a mean 0.018 eV (under 2%), and by at most 0.05 eV but for two reaction energies (0.13 and 0.28 eV), whose searches probably found different products. The other 2 weren't compared.", "In a random 44 steps with a whole barrier, a harder search from another seed moved that by a mean 0.04 eV (3%), and lowered no highest saddle by over 0.05 eV, but in two it found only a barrier 0.3 or 0.5 eV (5 or 48%) higher. Of eight with a partial or stray path, it lowered one by 1.05 eV (75% of those barriers' mean). Of 11 with no barrier, it gave a saddle in one. ", "Energies are electronic ones, extrapolated to no smearing, with no zero-point, thermal or entropy terms and no spin–orbit coupling. They hold for this slab and coverage, and the slab's size wasn't varied for this case.", "The usual search tries only some starts, at nearby pairs of sites, so for a dissociation it can miss a much easier route, such as an attack from another side or by a farther atom."], "doubts": ["Some of these results are doubtful; see the notes after them."], "reacting_bonds": {"mechanism_searched": "One S–Cl bond parts. The halves were drawn towards open atoms of the surface, but are free to end anywhere, or to part further.", "site_and_mechanism": "with Cl drawn to Ga and S to As", "bonds_to_break": ["Cl63–S61"], "pairs_that_the_search_drew_together": ["Ga49–Cl63", "As56–S61"]}, "outcome": "One saddle was found on the path. The lowest product found with no other bond of the gas parted is another form of Cl (on 1 Ga) + SOCl (on 1 As).", "values": [{"quantity": "barrier", "definition": "The energy of the saddle less that of the path's start.", "eV": {"r²SCAN+rVV10": 0.1, "HSE06-D3(BJ)": 0.13, "rev-vdW-DF2": 0.04, "RPBE": 0.14}, "agreement": "The slab's 3 methods with dispersion span 0.09 eV.", "zero_point_term_to_add_eV": {"r²SCAN+rVV10": -0.01}}, {"quantity": "saddle's energy from the gas", "definition": "The energy of the saddle less that of the reactants apart. It's negative where the saddle lies below the gas's level.", "eV": {"r²SCAN+rVV10": -0.53, "HSE06-D3(BJ)": -0.6, "rev-vdW-DF2": -0.5, "RPBE": 0.32}, "agreement": "The slab's 3 methods with dispersion agree on the sign, and span 0.10 eV, or 19% of r²SCAN+rVV10's value. RPBE, without dispersion, has the opposite sign to r²SCAN+rVV10.", "zero_point_term_to_add_eV": {"r²SCAN+rVV10": 0.0}}, {"quantity": "reverse barrier", "definition": "The energy of the saddle less that of the path's end.", "eV": {"r²SCAN+rVV10": 1.18, "HSE06-D3(BJ)": 1.25, "rev-vdW-DF2": 1.09, "RPBE": 0.95}, "agreement": "The slab's 3 methods with dispersion span 0.16 eV, or 14% of r²SCAN+rVV10's value.", "zero_point_term_to_add_eV": {"r²SCAN+rVV10": -0.01}}, {"quantity": "largest rise", "definition": "Each method's own largest rise from one state to a later one, between the reactants and the products, among the states that it calculated. In r²SCAN+rVV10 it's from the path's start to the saddle.", "eV": {"r²SCAN+rVV10": 0.1, "HSE06-D3(BJ)": 0.13, "rev-vdW-DF2": 0.04, "RPBE": 0.32}, "agreement": "The slab's 3 methods with dispersion span 0.09 eV.", "zero_point_term_to_add_eV": {"r²SCAN+rVV10": -0.01}}, {"quantity": "adsorption energy", "definition": "The energy of the path's start less that of the reactants apart. It's negative where the gas binds, before it reacts. Only places near the reacting sites were searched.", "eV": {"r²SCAN+rVV10": -0.63, "HSE06-D3(BJ)": -0.73, "rev-vdW-DF2": -0.54, "RPBE": 0.18}, "agreement": "The slab's 3 methods with dispersion agree on the sign, and span 0.19 eV, or 30% of r²SCAN+rVV10's value. RPBE, without dispersion, has the opposite sign to r²SCAN+rVV10.", "zero_point_term_to_add_eV": {"r²SCAN+rVV10": 0.01}}, {"quantity": "reaction energy", "definition": "The energy of the path's end less that of the reactants apart. It's negative where the step releases energy. The product is the minimum in which this path ends, and may not be the lowest.", "eV": {"r²SCAN+rVV10": -1.71, "HSE06-D3(BJ)": -1.85, "rev-vdW-DF2": -1.59, "RPBE": -0.63}, "agreement": "The slab's 3 methods with dispersion agree on the sign, and span 0.26 eV, or 15% of r²SCAN+rVV10's value. RPBE, without dispersion, has the same sign as r²SCAN+rVV10.", "zero_point_term_to_add_eV": {"r²SCAN+rVV10": 0.01}}, {"quantity": "reaction energy to the lowest product found", "definition": "The energy of the same bond's splitting, to the lowest product of a separate search over sites and conformers, which a learned potential proposed and DFT relaxed. No path to that product was calculated. This case's series take this value. In it S61 is bonded to O62, Cl64 and As59; Cl63 is bonded to Ga49.", "eV": {"r²SCAN+rVV10": -2.1, "HSE06-D3(BJ)": -2.28, "rev-vdW-DF2": -1.94, "RPBE": -0.86}, "agreement": "The slab's 3 methods with dispersion agree on the sign, and span 0.34 eV, or 16% of r²SCAN+rVV10's value. RPBE, without dispersion, has the same sign as r²SCAN+rVV10."}], "rate_constants": {"about": "log₁₀ of rates in s⁻¹ over one saddle at one site, by harmonic transition-state theory. Each takes its method's energies, and r²SCAN+rVV10's quantum vibrations of the atoms that the zero-point terms cover, with those under 50 cm⁻¹ raised to that. The spread is that of the methods with dispersion. It isn't the whole error, since tunnelling, other paths, anharmonic motion and the other atoms' entropy are left out. None is given where a barrier is too low for the theory, or from a molecule that the method binds by under 3kT. They haven't been checked against measurements, and aren't rates of growth or etching.", "tables": [{"of": "From the gas over the saddle. It's for a free site and an ideal gas at 1 Torr, and holds while adsorbed molecules mostly desorb again. None is given where they would mostly fill the site.", "rates": [{"celsius": 600, "log10_per_second": {"r²SCAN+rVV10": 3.7, "HSE06-D3(BJ)": 4.1, "rev-vdW-DF2": 3.5, "RPBE": -1.2}, "spread_in_decades": 0.6}]}, {"of": "From the path's start over the saddle. The molecule can desorb instead, so this doesn't rank gases by how readily they react.", "rates": [{"celsius": 25, "log10_per_second": {"r²SCAN+rVV10": 10.7, "HSE06-D3(BJ)": 10.3, "rev-vdW-DF2": 11.7, "RPBE": null}, "spread_in_decades": 1.4}, {"celsius": 250, "log10_per_second": {"r²SCAN+rVV10": 11.5, "HSE06-D3(BJ)": 11.2, "rev-vdW-DF2": 12.0, "RPBE": null}, "spread_in_decades": 0.8}, {"celsius": 600, "log10_per_second": {"r²SCAN+rVV10": 11.8, "HSE06-D3(BJ)": 11.7, "rev-vdW-DF2": 12.2, "RPBE": null}, "spread_in_decades": 0.5}]}, {"of": "Backwards from the path's end over the saddle.", "rates": [{"celsius": 25, "log10_per_second": {"r²SCAN+rVV10": -7.3, "HSE06-D3(BJ)": -8.4, "rev-vdW-DF2": -5.7, "RPBE": -3.3}, "spread_in_decades": 2.7}, {"celsius": 250, "log10_per_second": {"r²SCAN+rVV10": 1.3, "HSE06-D3(BJ)": 0.7, "rev-vdW-DF2": 2.2, "RPBE": 3.6}, "spread_in_decades": 1.5}, {"celsius": 600, "log10_per_second": {"r²SCAN+rVV10": 5.9, "HSE06-D3(BJ)": 5.5, "rev-vdW-DF2": 6.4, "RPBE": 7.2}, "spread_in_decades": 0.9}]}]}, "notes": ["In the potential, 7 of the 11 paths that were found reached the product with no saddle."], "states": {"about": "All of these are r²SCAN+rVV10's, unless a key names another method. An atom's number is its place in the cell, and a bonded neighbour is any atom within about 1.3 times the sum of the covalent radii, which at a saddle can be a mere contact. Energies count from the surface before the step, with any arriving gas far away. An imaginary wavenumber is from DFT's curvature along a direction that the optimiser's model gave, so its size is roughly a lower limit. A slab's gap and edges are those of the whole thin slab at its k-points, surface states and underside included, so they aren't the material's own. Those points omit Γ, so they can overstate even the slab's gap, and serve only to compare states. Where a molecule has no bound empty level, its LUMO is a state of its box. The dipole is the whole cell's, and is positive where its positive end is on top. Bader's charges are from VASP's smooth valence density, in basins that critic2 found, and in tests lay up to 0.23 e from those of our DFT code (about 6% of Si's, and 10% of H's). ", "in_order": [{"state": "the surface before the step", "is": "a minimum", "bonded_neighbours_Å": {"Ga49": "As43 2.42, As59 2.42, As55 2.42", "As56": "Ga52 2.42, Ga50 2.42, Ga39 2.47"}, "bader_charges_e": {"Ga49": 0.65, "As56": -0.6}, "gap_eV": {"r²SCAN+rVV10": 1.69, "HSE06-D3(BJ)": 2.03}, "band_edges_from_the_vacuum_eV": {"r²SCAN+rVV10": {"highest_filled": -5.54, "lowest_empty": -3.86}, "HSE06-D3(BJ)": {"highest_filled": -5.7, "lowest_empty": -3.67}}, "dipole_e_Å": 0.0}, {"state": "the arriving gas", "is": "a molecule of SOCl₂", "lengths_Å": {"Cl63–S61": 2.09}, "bonded_neighbours_Å": {"S61": "O62 1.43, Cl64 2.09, Cl63 2.09", "Cl63": "S61 2.09"}, "bader_charges_e": {"S61": 1.7, "Cl63": -0.27}, "homo_lumo_gap_eV": {"r²SCAN+rVV10": 4.42, "HSE06-D3(BJ)": 5.37}}, {"state": "the path's start", "is": "a minimum", "energy_eV": -0.63, "lengths_Å": {"Cl63–S61": 2.12, "Ga49–Cl63": 4.83, "As56–S61": 3.27}, "bonded_neighbours_Å": {"Ga49": "As55 2.41, As59 2.41, As43 2.42", "As56": "Ga52 2.42, Ga50 2.43, Ga39 2.48", "S61": "O62 1.47, Cl64 2.06, Cl63 2.12", "Cl63": "S61 2.12"}, "bader_charges_e": {"Ga49": 0.63, "As56": -0.64, "S61": 1.61, "Cl63": -0.27, "sum over the atoms from the gas": -0.13}, "gap_eV": {"r²SCAN+rVV10": 1.55, "HSE06-D3(BJ)": 2.01}, "dipole_e_Å": 0.12, "other_bonds_since_the_reactants": "Ga51–O62 formed"}, {"state": "the saddle", "is": "a saddle", "energy_eV": -0.53, "lengths_Å": {"Cl63–S61": 2.25, "Ga49–Cl63": 3.43, "As56–S61": 2.86}, "bonded_neighbours_Å": {"Ga49": "As55 2.41, As59 2.41, As43 2.45", "As56": "Ga52 2.42, Ga50 2.43, Ga39 2.48", "S61": "O62 1.46, Cl64 2.07, Cl63 2.25", "Cl63": "S61 2.25"}, "bader_charges_e": {"Ga49": 0.66, "As56": -0.6, "S61": 1.55, "Cl63": -0.37, "sum over the atoms from the gas": -0.3}, "gap_eV": {"r²SCAN+rVV10": 1.68, "HSE06-D3(BJ)": 2.03}, "dipole_e_Å": -0.16}, {"state": "the path's end", "is": "a minimum", "energy_eV": -1.71, "lengths_Å": {"Cl63–S61": 3.0, "Ga49–Cl63": 2.25, "As56–S61": 2.41}, "bonded_neighbours_Å": {"Ga49": "Cl63 2.25, As59 2.46, As55 2.46, As43 2.47", "As56": "S61 2.41, Ga52 2.47, Ga50 2.48, Ga39 2.50", "S61": "O62 1.46, Cl64 2.16, As56 2.41", "Cl63": "Ga49 2.25"}, "bader_charges_e": {"Ga49": 0.89, "As56": -0.4, "S61": 1.32, "Cl63": -0.62, "sum over the atoms from the gas": -0.83}, "gap_eV": {"r²SCAN+rVV10": 1.63, "HSE06-D3(BJ)": 2.0}, "dipole_e_Å": -0.25}]}, "structures": {"about": "Positions in Å of the reacting groups and the atoms that hold them, with the vacuum along +z. The minima and saddles are r²SCAN+rVV10's. The slab is periodic in its plane, so two bonded atoms may be printed a cell apart.", "the path's start": "Ga39 6.00 -2.84 12.27; As43 3.99 -1.43 12.24; Ga49 3.99 0.41 13.80; Ga50 3.96 -5.24 13.81; Ga51 7.98 0.29 13.95; Ga52 8.03 -5.26 13.80; As55 5.98 1.60 14.47; As56 6.00 -4.07 14.42; As59 1.99 1.59 14.48; S61 6.77 -1.62 16.43; O62 7.93 -1.19 15.64; Cl63 6.53 -0.09 17.88; Cl64 7.48 -3.09 17.67", "the saddle": "Ga39 6.00 -2.84 12.25; As43 4.00 -1.41 12.30; Ga49 3.98 0.46 13.89; Ga50 3.94 -5.29 13.79; Ga51 7.90 0.31 13.96; Ga52 8.10 -5.31 13.77; As55 5.97 1.70 14.44; As56 6.04 -4.19 14.33; As59 1.95 1.62 14.49; S61 5.99 -1.88 16.03; O62 7.26 -1.26 15.63; Cl63 4.88 -0.26 17.12; Cl64 6.41 -3.04 17.69", "the path's end": "Ga39 5.96 -2.72 12.17; As43 3.97 -1.34 12.26; Ga49 3.98 0.21 14.18; Ga50 3.75 -5.37 13.81; Ga51 7.95 0.36 13.92; Ga52 8.22 -5.36 13.79; As55 5.98 1.60 14.52; As56 5.99 -4.33 14.09; As59 2.00 1.63 14.49; S61 6.37 -2.98 16.05; O62 7.34 -1.97 15.64; Cl63 3.91 -1.27 15.88; Cl64 7.43 -4.57 17.04"}, "notes_on_the_results": {"doubts": ["Another proposed path, which might be lower, came to nothing in DFT. It reacted in another way first."]}, "run_times": ["search for the step's paths with the learned potential PET-MAD and D3(BJ) (64 atoms): 1,126 s on 16 vCPUs (AMD EPYC).", "starts for a second search with the learned potential PET-MAD and D3(BJ) (64 atoms): 232 s on 8 vCPUs (AMD EPYC).", "searches for saddles and their ends with a learned potential, and not DFT (64 atoms): 138 s on one shared H100.", "r²SCAN+rVV10 relaxation in VASP, with the learned potential PET-MAD choosing the steps, 8 runs (60 to 64 atoms): 502 to 7,495 s each on 32 vCPUs (AMD EPYC, Intel Xeon).", "r²SCAN+rVV10 single point in VASP, after a rough start in RPBE, 10 runs (60 to 64 atoms): 341 to 2,616 s each on 32 vCPUs (AMD EPYC, Intel Xeon).", "r²SCAN+rVV10 relaxation of a molecule in VASP, with the learned potential PET-MAD choosing the steps (4 atoms): 264 s on 8 vCPUs (Intel Xeon).", "r²SCAN+rVV10 single point of a molecule in VASP, after a rough start in RPBE (4 atoms): 111 s on 8 vCPUs (AMD EPYC).", "r²SCAN+rVV10 search for saddles and their ends in VASP, with the learned potential PET-MAD choosing the steps (64 atoms): 55,977 s on 32 vCPUs (AMD EPYC).", "rev-vdW-DF2 single point in VASP, after a rough start in RPBE, 5 runs (60 to 64 atoms): 700 to 1,576 s each on 32 vCPUs (AMD EPYC, Intel Xeon).", "RPBE single point in VASP, after a rough start in RPBE, 5 runs (60 to 64 atoms): 191 to 566 s each on 32 vCPUs (AMD EPYC, Intel Xeon).", "HSE06-D3(BJ) single point in VASP, after a rough start in RPBE, 5 runs (60 to 64 atoms): 2,081 to 11,154 s each on 32 vCPUs (AMD EPYC, Intel Xeon).", "rev-vdW-DF2 single point of a molecule in VASP, after a rough start in RPBE (4 atoms): 52 s on 8 vCPUs (AMD EPYC).", "RPBE single point of a molecule in VASP, after a rough start in RPBE (4 atoms): 28 s on 8 vCPUs (AMD EPYC).", "HSE06-D3(BJ) single point of a molecule in VASP, after a rough start in RPBE (4 atoms): 40 s on 8 vCPUs (AMD EPYC).", "r²SCAN+rVV10 force constants by finite differences in VASP, 4 runs (60 to 64 atoms): 8,796 to 17,028 s each on 32 vCPUs (AMD EPYC).", "r²SCAN+rVV10 force constants by finite differences in VASP (4 atoms): 886 s on 8 vCPUs (AMD EPYC)."]}